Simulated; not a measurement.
{"formula": "EuCd2", "space_group": "Imma", "property": "altermagnetism and spin splitting", "method": {"name": "r²SCAN", "program": "dft", "known_error": "Its classing of a given order agreed with a second analysis for all 137 antiferromagnets in our tests, so it is as sure as the calculated order and structure."}, "notes": ["These values belong to the calculated collinear order, which may well not be the real one, and another order would have others.", "The remaining notes are on the crystal's structure and ground state.", "r²SCAN puts Eu's filled 4f levels too high, which narrows the gap of a compound of divalent Eu or closes it, and its volume can be 5% too small.", "r²SCAN can choose the wrong magnetic order in a metal."], "caution": "The crystal's structure or ground state is in some doubt; see the notes after the results.", "values": {"is_altermagnet": false, "largest_spin_moment_within_a_sphere_μB": 6.92}, "structure": {"cell": {"a": 5, "b": 7.787, "c": 8.435}, "sites": [["Eu", "4e", 0, 0.25, 0.0405], ["Cd", "8h", 0, 0.0492, 0.6656]], "relaxed_in": "r²SCAN", "starting_structure": "a calculated one from the Materials Project"}, "ground_state": {"method": "r²SCAN", "program": "dft", "energy_above_hull_meV_per_atom": 0, "magnetic_order": "antiferromagnetic", "kind_of_order_is_decided_in_this_method": false}, "notes_on_the_results": {"notes": ["In the calculated order, spins are opposed in all of the Eu–Eu pairs at 3.95 Å and in all at 4.33 Å. The real crystal's pattern can be another.", "It isn't an altermagnet, since an inversion takes one spin's atoms to the other's, which makes the two spins' bands the same at every k-point. None of the orders that were searched is one.", "The remaining notes are on the crystal's structure and ground state.", "The magnetic order is undecided, since the lowest states are too close to rank with confidence."]}}